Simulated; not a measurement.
{"series": "Ions by the loss of Br from WCl₅₋ₙBrₙ, in the gas", "what_changes": "the number of Cl ligands that Br replaces, n", "about": "These values are gathered from the members' own records, and the series may have further members that aren't given here. A pair of members is compared in the methods that have both. The methods disagree on it if two put it in opposite orders, each by more than any stated margin, and it's otherwise too close to tell if one is within that margin. Signs are counted likewise. A percentage is null where the mean size is within the margin. Agreement between methods doesn't show that they're right.", "quantities": [{"quantity": "the threshold at 0 K of dissociative attachment, with the electron on what is lost, in eV", "methods_and_checks": ["A threshold is the least energy that an electron has to bring for the parts at rest, with no barrier or resonance calculated, and a negative one means that the step gives out energy. Single points in PySCF, in a triple-zeta basis with diffuse functions (quadruple zeta for CCSD(T)), on ωB97X-D3(BJ) structures, with a shared spin–orbit shift and, unless the value is vertical, zero-point energy. A member may never have been made. Each ion has the lowest form that any start reached. Other isomers weren't searched for, and may lie lower. Thresholds of attachment aren't checked against measurements."], "members": [{"member": "e⁻ + WCl4Br → WCl4 + Br⁻", "ωB97M-V": -1.3, "PBE0-D3(BJ)": -1.08, "r²SCAN-D4": -1.01, "B2GP-PLYP-D3(BJ)": -0.91, "CCSD(T)": -1.15}, {"member": "e⁻ + WCl3Br2 → WCl3Br + Br⁻", "ωB97M-V": -1.34, "PBE0-D3(BJ)": -1.12, "r²SCAN-D4": -1.06, "B2GP-PLYP-D3(BJ)": -0.93, "CCSD(T)": -1.19}, {"member": "e⁻ + WCl2Br3 → WCl2Br2 + Br⁻", "ωB97M-V": -1.37, "PBE0-D3(BJ)": -1.14, "r²SCAN-D4": -1.08, "B2GP-PLYP-D3(BJ)": -0.94, "CCSD(T)": -1.21}, {"member": "e⁻ + WClBr4 → WClBr3 + Br⁻", "ωB97M-V": -1.39, "PBE0-D3(BJ)": -1.15, "r²SCAN-D4": -1.11, "B2GP-PLYP-D3(BJ)": -0.95, "CCSD(T)": -1.24}, {"member": "e⁻ + WBr5 → WBr4 + Br⁻", "ωB97M-V": -1.42, "PBE0-D3(BJ)": -1.17, "r²SCAN-D4": -1.14, "B2GP-PLYP-D3(BJ)": -0.96, "CCSD(T)": -1.26}], "agreement": {"margin": 0.05, "all methods": {"on_each_member's_sign": {"agree": 5, "disagree": 0}, "on_each_pair's_order": {"agree": 0, "disagree": 0, "too_close_to_tell": 10}}, "PBE0-D3(BJ) against ωB97M-V": {"on_each_member's_sign": {"agree": 5, "disagree": 0}, "on_each_pair's_order": {"agree": 3, "disagree": 0, "too_close_to_tell": 7}, "mean_difference": 0.232, "mean_absolute_difference_as_percent_of_the_mean_size": 17.0, "mean_absolute_difference_in_changes_between_members_as_percent_of_their_mean_size": 27.6}, "r²SCAN-D4 against ωB97M-V": {"on_each_member's_sign": {"agree": 5, "disagree": 0}, "on_each_pair's_order": {"agree": 4, "disagree": 0, "too_close_to_tell": 6}, "mean_difference": 0.284, "mean_absolute_difference_as_percent_of_the_mean_size": 20.8, "mean_absolute_difference_in_changes_between_members_as_percent_of_their_mean_size": 10.3}, "B2GP-PLYP-D3(BJ) against ωB97M-V": {"on_each_member's_sign": {"agree": 5, "disagree": 0}, "on_each_pair's_order": {"agree": 0, "disagree": 0, "too_close_to_tell": 10}, "mean_difference": 0.426, "mean_absolute_difference_as_percent_of_the_mean_size": 31.2, "mean_absolute_difference_in_changes_between_members_as_percent_of_their_mean_size": 58.6}, "CCSD(T) against ωB97M-V": {"on_each_member's_sign": {"agree": 5, "disagree": 0}, "on_each_pair's_order": {"agree": 4, "disagree": 0, "too_close_to_tell": 6}, "mean_difference": 0.154, "mean_absolute_difference_as_percent_of_the_mean_size": 11.3, "mean_absolute_difference_in_changes_between_members_as_percent_of_their_mean_size": 10.3}}}, {"quantity": "the threshold at 0 K of dissociative ionisation, in eV", "methods_and_checks": ["A threshold is the least energy that an electron has to bring for the parts at rest, with no barrier or resonance calculated, and a negative one means that the step gives out energy. Single points in PySCF, in a triple-zeta basis with diffuse functions (quadruple zeta for CCSD(T)), on ωB97X-D3(BJ) structures, with a shared spin–orbit shift and, unless the value is vertical, zero-point energy. A member may never have been made. Each ion has the lowest form that any start reached. Other isomers weren't searched for, and may lie lower. The check that follows covers only the members that are marked as within it. On 16 measured thresholds of dissociative ionisation (of halomethanes, three hydrides and three carbonyls), ωB97M-V is off by a mean of 0.25 eV (2.1%), which passes the limit of 3% that was set beforehand, as do its trends."], "members": [{"member": "e⁻ + WCl4Br → WCl4⁺ + Br + 2 e⁻", "ωB97M-V": 10.18, "PBE0-D3(BJ)": 10.27, "r²SCAN-D4": 10.27, "B2GP-PLYP-D3(BJ)": 10.31, "CCSD(T)": 10.24}, {"member": "e⁻ + WCl3Br2 → WCl3Br⁺ + Br + 2 e⁻", "ωB97M-V": 10.07, "PBE0-D3(BJ)": 10.15, "r²SCAN-D4": 10.15, "B2GP-PLYP-D3(BJ)": 10.18, "CCSD(T)": 10.12}, {"member": "e⁻ + WCl2Br3 → WCl2Br2⁺ + Br + 2 e⁻", "ωB97M-V": 9.97, "PBE0-D3(BJ)": 10.04, "r²SCAN-D4": 10.04, "B2GP-PLYP-D3(BJ)": 10.06, "CCSD(T)": 10.0}, {"member": "e⁻ + WClBr4 → WClBr3⁺ + Br + 2 e⁻", "ωB97M-V": 9.89, "PBE0-D3(BJ)": 9.96, "r²SCAN-D4": 9.95, "B2GP-PLYP-D3(BJ)": 9.96, "CCSD(T)": 9.9}, {"member": "e⁻ + WBr5 → WBr4⁺ + Br + 2 e⁻", "ωB97M-V": 9.81, "PBE0-D3(BJ)": 9.87, "r²SCAN-D4": 9.86, "B2GP-PLYP-D3(BJ)": 9.87, "CCSD(T)": 9.81}], "agreement": {"margin": 0.05, "all methods": {"on_each_member's_sign": {"agree": 5, "disagree": 0}, "on_each_pair's_order": {"agree": 10, "disagree": 0}}, "PBE0-D3(BJ) against ωB97M-V": {"on_each_member's_sign": {"agree": 5, "disagree": 0}, "on_each_pair's_order": {"agree": 10, "disagree": 0}, "mean_difference": 0.074, "mean_absolute_difference_as_percent_of_the_mean_size": 0.7, "mean_absolute_difference_in_changes_between_members_as_percent_of_their_mean_size": 7.6}, "r²SCAN-D4 against ωB97M-V": {"on_each_member's_sign": {"agree": 5, "disagree": 0}, "on_each_pair's_order": {"agree": 10, "disagree": 0}, "mean_difference": 0.07, "mean_absolute_difference_as_percent_of_the_mean_size": 0.7, "mean_absolute_difference_in_changes_between_members_as_percent_of_their_mean_size": 10.9}, "B2GP-PLYP-D3(BJ) against ωB97M-V": {"on_each_member's_sign": {"agree": 5, "disagree": 0}, "on_each_pair's_order": {"agree": 10, "disagree": 0}, "mean_difference": 0.092, "mean_absolute_difference_as_percent_of_the_mean_size": 0.9, "mean_absolute_difference_in_changes_between_members_as_percent_of_their_mean_size": 19.6}, "CCSD(T) against ωB97M-V": {"on_each_member's_sign": {"agree": 5, "disagree": 0}, "on_each_pair's_order": {"agree": 10, "disagree": 0}, "mean_difference": 0.03, "mean_absolute_difference_as_percent_of_the_mean_size": 0.3, "mean_absolute_difference_in_changes_between_members_as_percent_of_their_mean_size": 17.4}}}, {"quantity": "the threshold at 0 K of dissociative attachment, with the electron on what remains, in eV", "methods_and_checks": ["A threshold is the least energy that an electron has to bring for the parts at rest, with no barrier or resonance calculated, and a negative one means that the step gives out energy. Single points in PySCF, in a triple-zeta basis with diffuse functions (quadruple zeta for CCSD(T)), on ωB97X-D3(BJ) structures, with a shared spin–orbit shift and, unless the value is vertical, zero-point energy. A member may never have been made. Each ion has the lowest form that any start reached. Other isomers weren't searched for, and may lie lower. Thresholds of attachment aren't checked against measurements."], "members": [{"member": "e⁻ + WCl4Br → WCl4⁻ + Br", "note": "CCSD(T) is unsure, since its triples move it by 0.62 eV for this value.", "ωB97M-V": -0.37, "PBE0-D3(BJ)": 0.05, "r²SCAN-D4": 0.35, "B2GP-PLYP-D3(BJ)": 0.23, "CCSD(T)": -0.15}, {"member": "e⁻ + WCl3Br2 → WCl3Br⁻ + Br", "note": "CCSD(T) is unsure, since its triples move it by 0.63 eV for this value.", "ωB97M-V": -0.45, "PBE0-D3(BJ)": -0.02, "r²SCAN-D4": 0.27, "B2GP-PLYP-D3(BJ)": 0.19, "CCSD(T)": -0.22}, {"member": "e⁻ + WCl2Br3 → WCl2Br2⁻ + Br", "note": "CCSD(T) is unsure, since its triples move it by 0.64 eV for this value.", "ωB97M-V": -0.52, "PBE0-D3(BJ)": -0.07, "r²SCAN-D4": 0.22, "B2GP-PLYP-D3(BJ)": 0.16, "CCSD(T)": -0.28}, {"member": "e⁻ + WClBr4 → WClBr3⁻ + Br", "note": "CCSD(T) is unsure, since its triples move it by 0.65 eV for this value.", "ωB97M-V": -0.59, "PBE0-D3(BJ)": -0.12, "r²SCAN-D4": 0.16, "B2GP-PLYP-D3(BJ)": 0.12, "CCSD(T)": -0.34}, {"member": "e⁻ + WBr5 → WBr4⁻ + Br", "note": "CCSD(T) is unsure, since its triples move it by 0.66 eV for this value.", "ωB97M-V": -0.66, "PBE0-D3(BJ)": -0.18, "r²SCAN-D4": 0.1, "B2GP-PLYP-D3(BJ)": 0.1, "CCSD(T)": -0.4}], "agreement": {"margin": 0.05, "all methods": {"on_each_member's_sign": {"agree": 0, "disagree": 5}, "on_each_pair's_order": {"agree": 6, "disagree": 0, "too_close_to_tell": 4}}, "PBE0-D3(BJ) against ωB97M-V": {"on_each_member's_sign": {"agree": 3, "disagree": 0, "too_close_to_tell": 2}, "on_each_pair's_order": {"agree": 8, "disagree": 0, "too_close_to_tell": 2}, "mean_difference": 0.45, "mean_absolute_difference_as_percent_of_the_mean_size": 86.9, "mean_absolute_difference_in_changes_between_members_as_percent_of_their_mean_size": 22.2}, "r²SCAN-D4 against ωB97M-V": {"on_each_member's_sign": {"agree": 0, "disagree": 5}, "on_each_pair's_order": {"agree": 9, "disagree": 0, "too_close_to_tell": 1}, "mean_difference": 0.738, "mean_absolute_difference_as_percent_of_the_mean_size": 142.5, "mean_absolute_difference_in_changes_between_members_as_percent_of_their_mean_size": 15.3}, "B2GP-PLYP-D3(BJ) against ωB97M-V": {"on_each_member's_sign": {"agree": 0, "disagree": 5}, "on_each_pair's_order": {"agree": 6, "disagree": 0, "too_close_to_tell": 4}, "mean_difference": 0.678, "mean_absolute_difference_as_percent_of_the_mean_size": 130.9, "mean_absolute_difference_in_changes_between_members_as_percent_of_their_mean_size": 54.2}, "CCSD(T) against ωB97M-V": {"on_each_member's_sign": {"agree": 5, "disagree": 0}, "on_each_pair's_order": {"agree": 10, "disagree": 0}, "mean_difference": 0.24, "mean_absolute_difference_as_percent_of_the_mean_size": 46.3, "mean_absolute_difference_in_changes_between_members_as_percent_of_their_mean_size": 13.9}}}]}